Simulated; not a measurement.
{"formula": "Sr2CaP4", "space_group": "Fdd2", "property": "spin–orbit splittings at the band edges", "method": {"name": "r²SCAN with spin–orbit coupling", "program": "dft", "known_error": "In our tests on 11 semiconductors with no atom heavier than tellurium, r²SCAN's split-off energies were typically 5% under the measured ones (in Carrier and Wei, arXiv:cond-mat/0403409), while its gaps are usually too narrow, and its spin splittings have had only one test against measurement (Sakano et al., arXiv:1205.3005)."}, "notes": ["The bands, and so the gap, were made self-consistent with spin–orbit coupling, with no atom moved.", "Coordinates of k are in the reciprocal axes of the conventional cell."], "caution": "The crystal's structure or ground state is in some doubt; see the notes after the results.", "structure": {"cell": {"a": 14.197, "b": 17.255, "c": 5.632}, "sites": [["Sr", "16b", 0.0023, 0.1688, 0], ["Ca", "8a", 0, 0, 0.4885], ["P", "16b", 0.0799, 0.4991, 0.4914], ["P", "16b", 0.0958, 0.1724, 0.5006]], "relaxed_in": "r²SCAN+rVV10", "starting_structure": "a calculated one, made by putting other elements into a structure from the Materials Project or the Crystallography Open Database and relaxing it with the learned potential PET-OMat"}, "values": {"r²SCAN_gap_without_the_coupling_eV": 1.1, "r²SCAN_gap_with_the_coupling_eV": 1.1, "valence_top_at": "near k = (0.02, 0, 0.49)", "conduction_bottom_at": "Γ", "valence_spin_splitting_meV": 1, "conduction_spin_splitting_meV": 0, "conduction_spin_splitting_coefficient_α_eV_Å": "under 0.05"}, "ground_state": {"method": "r²SCAN+rVV10", "program": "dft", "energy_above_hull_meV_per_atom": 14, "magnetic_order": "none"}, "notes_on_the_results": {"notes": ["Without the coupling, neither edge is a threefold level that lies clear of the other bands, so no split-off energy is given.", "Spins at the valence edge: the band's two branches lie within 1 meV of each other. The edge is a valley away from the k-points at which time reversal makes them meet, so it has no linear coefficient. Of such points the band comes nearest to the edge at the zone-boundary point k = (0.5, 0.5, 0.5), 69 meV lower, near which its branches part by 2αk, with α of 0.10 eV Å roughly along [1 −3 2] and next to nothing across it.", "Spins at the conduction edge: the band's two branches lie within 1 meV of each other. Near Γ they have no splitting that is linear in k, or one with a coefficient under 0.05 eV Å. The fit gives about 0.011, which is too small to be resolved here.", "The remaining notes are on the crystal's structure and ground state.", "At its size, the gap in r²SCAN+rVV10 is typically 20 to 40% too narrow, by our tests, and can be under half the real one."]}, "run_times": {"this_property": ["r²SCAN single point, 2 runs (14 atoms): 10 s (24 k-points) and 30 s (160 k-points) on 4 vCPUs (AMD EPYC).", "r²SCAN single point with band energies (14 atoms, 24 k-points, bands at 45 k-points): 11 s on 16 vCPUs (AMD EPYC).", "r²SCAN single point with band energies (14 atoms, 24 k-points, bands at 11 k-points): 19 s on 4 vCPUs (AMD EPYC).", "r²SCAN+SOC single point with band energies (14 atoms, 24 k-points, with a search for the band edges over many further k-points): 49 s on 16 vCPUs (AMD EPYC).", "Together these used 20 vCPU-minutes."]}}